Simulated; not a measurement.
{"defect": "a dangling bond on Ge, backed by two Si and one Ge", "passivant": "F", "place": "1.4 Å into the Si₀.₂₅Ge₀.₇₅ from interface 1, relaxed Si₀.₂₅Ge₀.₇₅(001) under SiO₂", "stack": "SiO₂ on relaxed Si₀.₂₅Ge₀.₇₅(001)", "series": ["one dangling bond's passivants (at H107, a dangling bond on Ge, backed by two Si and one Ge) in a stack of SiO₂ on relaxed Si₀.₂₅Ge₀.₇₅(001), by the passivant", "F on the dangling bonds in a stack of SiO₂ on relaxed Si₀.₂₅Ge₀.₇₅(001)", "F, at the dangling bond that H107 leaves in a stack of SiO₂ on relaxed Si₀.₇₅Ge₀.₂₅(001), and in stacks of the same bonding, by the channel's share of Ge"], "model": "The clean cell has 212 atoms and is 11.2 × 11.2 Å in the plane. It repeats 18 Å of Si₀.₂₅Ge₀.₇₅ and 12 Å of amorphous SiO₂, with no vacuum. In the plane the Si₀.₂₅Ge₀.₇₅ has r²SCAN's lattice constant (a = 5.611 Å). The alloy is ordered, but its atoms that bond to the film's anions are all Si, and those that bear H are Ge. Its band edges are those of a 16-atom cell of another order, which in r²SCAN lay within 0.06 eV (about 10% of the gap) of the mean of six random 64-atom ones. The film is one small, fully bonded network of about 2.2 g/cm³, which stands in for the glass. The channel's atoms with one, two and three bonds to O number 5, 2 and 1 at interface 1, and 4, 3 and 2 at interface 2. The cell has the bonds of a model of SiO₂ on relaxed Si₀.₅Ge₀.₅(001). That is one of 48 networks that were annealed by switching bonds under a model of springs, with four H atoms on chosen sorts of site. The learned potential PET-MAD relaxed the lowest, and r²SCAN chose among eight for a low energy, a clean gap, a small field in the channel and a usual density. The cell was aged until 47 anneals and pushes with PET-MAD proposed nothing that r²SCAN put 0.01 eV lower. r²SCAN then relaxed its atoms and its period. A real interface has many local structures, and this is only one. The alloy's order has two planes of pure Ge and two of half Ge in turn, which a trend with depth will follow.", "method": "Plane-wave PAW DFT in our DFT code, with waves that fade out about a cutoff of 510 eV and end at 561, the one k-point (¼, ¼, ¼) and 0.01 eV of Gaussian smearing. The meta-GGA r²SCAN and the screened hybrid HSE06 each relaxed all the atoms, at a fixed lattice. The learned potential PET-MAD, which knows no charge, relaxed 12 starts of the bare defect and 40 with the passivant, and proposed their forms. Rough neutral single points, and then the relaxed states' orbitals, suggested which charges could be stable with the Fermi level between about -1.6 and 2.5 eV on HSE06's scale below. No charge past ±4 was tried, nor past ±2 in a cell that differs from the clean one only by an O atom or an added H. r²SCAN relaxed the likeliest forms, and any that were built by rule, with the charge +1, 0 or −1 when bare and 0 with the passivant. In each charge that the passivated one held, it also relaxed any new form among the lowest two that another learned potential found from those forms and 32 or more distortions. For the passivated defect that search had two rounds, whose starts and forms are counted together, repeats included. The second had more and other distortions, and handed up to twice as many forms to r²SCAN. HSE06 relaxed the lowest of them, and further starts. Each charge's lowest state was then solved again with a free spin and a search for lower electronic states. A charge counts only if it stays at the defect, and its periodic images are removed by this study's own solution of Komsa and Pasquarello's model for layered dielectrics. The single points are only of the charges that HSE06 holds. So small a cell can't show a shallow level. A layer's band edges are calculated apart, in the same functional on a k-mesh, and lined up by the potential at its inner atoms. They are the bulk material's, and lack a thin layer's confinement, though a monolayer's are those of the lone sheet. A crystal's have r²SCAN's shift from spin–orbit coupling, which nothing else has, and a glass's lie in the tails of its bands. No energy has vibrations or temperature.", "known_errors": "Against 10 measured activation energies of H₂'s reaction with dangling bonds and of the H's loss, with zero-point terms, HSE06 was 0.35 eV off on average (16% of their size). That missed our marks, but beat predicting no change between like cases. The others' mean misses were: HISS 0.36 eV (17%), r²SCAN 0.39 eV (18%). At the Si and Ge of a channel, its barriers counted from H₂ in the gas were on average 0.33 eV too low (21%), and its energies to free an H atom 0.48 eV too high (18%). Some of the measured barriers count from H₂ dissolved in the oxide, which could move that first error by 0.1 eV (6%) either way. Those are all in Si, SiGe, SiC or SiO₂, and no other material's, passivant's or step's energy was checked. r²SCAN's anharmonic X–H stretches were on average 2.6% from 12 measured ones, some of them on free surfaces. That failed our check, as it did no better between like cases than predicting no change. Against 10 measured levels of dangling bonds at Si and SiC under SiO₂, HSE06 was 0.58 eV off on average (28% of the gap). That failed our check, as it did no better between like cases than predicting no change. On Si its +1/0 levels were on average 0.31 eV too low (28%), and its 0/−1 levels 0.13 eV too high (12%). On SiC those of a C adatom over a second-layer C, which may not be the measured centre, were 2.01 eV too high (62%). Against 46 measured levels of main-group defects in bulk crystals, placed in the middle of such stacks' channels, HSE06 gave a value for 43, and was 0.13 eV off on average (7% of the gap). That missed our marks, but beat predicting no change between like cases. Against 24 measured levels of transition metals placed likewise, HSE06 was 0.18 eV off on average (13% of the gap). That passed our check. Against 9 measured levels in insulators, which are less surely assigned, HSE06 gave a value for 7, and was 0.54 eV off on average (8% of the insulator's calculated gap), mostly too low. That missed our marks, but beat predicting no change between like cases. Against 36 measured valence offsets at insulators, HSE06 was 0.73 eV off on average (36% of their size), mostly too low. That missed our marks, but beat predicting no change between like cases. HSE06's isotropic hyperfine couplings were a median of 22% from 9 measured ones. That missed our marks, but beat predicting no change between like cases. This stack's HSE06 barrier for electrons from Si₀.₂₅Ge₀.₇₅ into amorphous SiO₂, as a mean over its interfaces, is 0.81 eV (26%) under one laboratory's measurement. A 4×4 k-mesh moved r²SCAN's formation energies of seven defects by up to 0.03 eV (about 1%) in a stack on Si that is 12 Å wide, and a Si vacancy's by 0.18 eV (about 5%) in one of 11 Å. The search for forms had one round unless the method says two, and it can miss a lower one, above all in a glass. After one round, a harder search put some charge over 0.1 eV lower in r²SCAN in 18 of 70 random defects, by 0.55 eV on average (19% of those formation energies) and up to 1.3. After two, a third round did so in 8 of 50 others, by 0.47 eV on average (23% of those formation energies) and up to 1.0. A state with fewer than two unpaired electrons had our DFT code's light search for lower electronic states, and its standard one lowered none of 180 such states. In 139 defects, VASP's r²SCAN levels on the same structures differed by 0.02 eV on average (0.8% of the first layer's HSE06 gap). In 73 cases drawn at random, a wider search from another seed found a passivated form over 0.1 eV lower in r²SCAN for 21, by up to 3.44 eV (74% of its binding energy). In 69 cases, VASP's r²SCAN binding energy on the same structures differed by 0.03 eV on average (0.5%).", "notes": ["The stack was built round an H atom at this site, so a larger passivant may have less room than one that was there as the insulator grew.", "In each charge the search preferred forms in which the passivant stays as a cap on that atom. One with other bonds can be lower.", "The lone interstitial: In HSE06's charge +1 it brings the new bonds Ge53–F213 and Ge63–F213. In HSE06's charge −1 it brings the new bond Si68–F213.", "Bare: At a level outside the gap of Si₀.₂₅Ge₀.₇₅, one of the two charges would in time give its carrier to those bands. It stays at the defect here, since this thin cell's gap is wider or its own atoms hold it.", "With the passivant: No other charge was run, as no form had an orbital at the defect that could take one in that range. This cell can't show a shallow level."], "conventions": "Edges, levels and orbitals count from each functional's own valence edge of Si₀.₂₅Ge₀.₇₅, where that layer comes nearest to the bare defect, though a lone interstitial inside that layer counts from the edge at its own place. A built-in field makes that edge vary with depth, which moves any energy that changes the charge. A binding energy is what it takes to remove the passivant, and a reaction energy is negative where passivation gives energy off. An energy at an edge or at mid-gap has the Fermi level there in Si₀.₂₅Ge₀.₇₅, and each defect in its lowest held charge. Atoms keep their numbers in the clean stack, added ones follow those, and z runs across the layers. Each near atom is at its periodic image nearest the defect, so a bond may cross the cell's edge. An IAO charge is an atom's charge in our DFT code's intrinsic atomic orbitals.", "band_edges_eV": {"HSE06": {"Si₀.₂₅Ge₀.₇₅": {"valence": 0.0, "conduction": 0.83}, "amorphous SiO₂": {"valence": -4.36, "conduction": 3.12}}, "HISS": {"Si₀.₂₅Ge₀.₇₅": {"valence": 0.0, "conduction": 1.11}, "amorphous SiO₂": {"valence": -4.92, "conduction": 3.62}}, "TASK": {"Si₀.₂₅Ge₀.₇₅": {"valence": 0.0, "conduction": 0.82}, "amorphous SiO₂": {"valence": -4.1, "conduction": 4.4}}, "r²SCAN": {"Si₀.₂₅Ge₀.₇₅": {"valence": 0.0, "conduction": 0.48}, "amorphous SiO₂": {"valence": -3.72, "conduction": 2.64}}, "G₀W₀ from HSE06, in the bulk crystal, on HSE06's scale, with no like correction to the defect's levels": {"known_error": "G₀W₀'s edges aren't shown to be better than the hybrids'. It has no vertex terms or vibrations, its gap of Si is 1.41 eV, or 26% over the 1.12 measured at room temperature, and a start from r²SCAN made seven crystals' gaps 6 to 15% narrower.", "Si₀.₂₅Ge₀.₇₅": {"valence": -0.53, "conduction": 0.48}}}, "binding_energy_eV": {"against a free F atom": {"with both in charge 0": {"HSE06": 4.56, "HISS": 4.66, "r²SCAN": 4.75}, "at the valence edge": {"HSE06": 4.56, "HISS": 4.61, "r²SCAN": 4.75}, "at mid-gap": {"HSE06": 4.56, "HISS": 4.66, "r²SCAN": 4.75}, "at the conduction edge": {"HSE06": 4.24, "HISS": 4.33, "r²SCAN": 4.56}}, "against interstitial F, as found at one place 8.6 Å into the Si₀.₂₅Ge₀.₇₅": {"at the valence edge, where HSE06 gives that the charge +1": {"HSE06": 2.07, "r²SCAN": 2.01}, "at mid-gap, where HSE06 gives that the charge −1": {"HSE06": 1.88, "r²SCAN": 1.77}, "at the conduction edge, where HSE06 gives that the charge −1": {"HSE06": 1.14, "r²SCAN": 1.35}}}, "reaction_energy_at_mid-gap_eV": {"exchanging atoms with F₂ molecules": {"HSE06": -3.78, "HISS": -4.02, "r²SCAN": -3.9}, "from HF, giving off 1/2 H₂": {"HSE06": -0.88, "HISS": -0.98, "r²SCAN": -1.08}}, "effect on the gap of Si₀.₂₅Ge₀.₇₅": {"bare, it has a deep level in the gap; with the passivant, it is neutral across the gap": ["HSE06", "HISS", "r²SCAN"]}, "lowest_held_charges_as_the_Fermi_level_rises_through_that_gap": {"bare": {"HSE06": ["0", "−1"], "HISS": ["+1", "0", "−1"], "TASK": ["0", "−1"], "r²SCAN": ["0", "−1"]}, "passivated": {"HSE06": ["0"], "HISS": ["0"], "r²SCAN": ["0"]}}, "charge_transition_levels_eV": {"bare": {"+1/0": {"HSE06": -0.04, "HISS": 0.05, "TASK": -0.32, "r²SCAN": -0.28}, "0/−1": {"HSE06": 0.51, "HISS": 0.78, "TASK": 0.41, "r²SCAN": 0.29}}, "passivated": "No deep level was found."}, "agreement_of_the_functionals": {"spread_of_the_binding_energy_at_mid-gap": "0.19 eV, or 4% of HSE06's binding energy", "all_give_the_reaction_with_the_elements_one_sign": true, "all_give_one_effect_on_the_gap": true}, "bare_at_mid-gap_in_HSE06": [{"charge": "0", "net_spin_moment_mu_B": 1, "atoms": [{"atom": "Ge100", "bonds_angstrom": {"Si92": 2.375, "Si97": 2.433, "Ge93": 2.45}, "bond_angles_degrees": [102.0, 108.6, 120.0], "iao_charge": -0.05, "iao_charge_in_the_clean_stack": 0.01}], "largest_move_of_a_host_atom_angstrom": {"within 5 Å": 0.08, "beyond": 0.05}, "hirshfeld_spins": {"Ge100": 0.53}, "hyperfine_couplings_MHz": [{"atom": "Ge100", "isotope": "Ge-73", "isotropic": -133.5, "principal_values": [-187.8, -106.5, -106.4]}, {"atom": "Si97", "isotope": "Si-29", "isotropic": -15.4, "principal_values": [-23.1, -11.9, -11.0]}, {"atom": "Ge83", "isotope": "Ge-73", "isotropic": -17.0, "principal_values": [-19.3, -16.0, -15.5]}, {"atom": "Ge82", "isotope": "Ge-73", "isotropic": -14.9, "principal_values": [-16.7, -14.4, -13.7]}], "localised_orbitals": [{"eV": -0.35, "spin": "up", "filling": 1.0, "share_on_the_near_atoms": 0.7, "largest_shares": {"Ge100": 0.37, "Si92": 0.06, "Ge93": 0.06}}, {"eV": 0.93, "spin": "down", "filling": 0.0, "share_on_the_near_atoms": 0.67, "largest_shares": {"Ge100": 0.34, "Si92": 0.06}}], "included_correction_for_periodic_images_eV": 0.0}], "passivated_in_HSE06": [{"charge": "0", "net_spin_moment_mu_B": 0, "atoms": [{"atom": "F213", "bonds_angstrom": {"Ge100": 1.76}, "iao_charge": -0.53}, {"atom": "Ge100", "bonds_angstrom": {"F213": 1.76, "Si92": 2.374, "Si97": 2.441, "Ge93": 2.469}, "bond_angles_degrees": [98.5, 102.3, 105.9, 109.3, 116.6, 121.4], "iao_charge": 0.48, "iao_charge_in_the_clean_stack": 0.01}], "new_bonds_angstrom": {"Ge100–F213": 1.76}, "largest_move_of_a_host_atom_angstrom": {"within 5 Å": 0.16, "beyond": 0.09}, "included_correction_for_periodic_images_eV": 0.0, "near_atoms_angstrom": {"F213": [0.01, -0.24, 0.85], "Ge100": [-0.01, 0.24, -0.85], "Si92": [-1.07, -1.61, -1.89], "Si97": [-1.71, 1.99, -0.7], "O195": [-1.87, 1.93, 0.95], "O183": [0.66, 2.62, 1.12], "Ge93": [2.08, 1.21, -1.75], "O156": [1.62, -0.44, 2.82], "Si117": [-0.76, 2.61, 1.91], "O201": [2.83, -1.63, 0.73], "Si99": [-2.88, -2.34, -0.52], "O182": [-2.7, -2.5, 1.12], "Si123": [3.01, -1.01, 2.22], "O165": [-0.49, 1.98, 3.35], "Ge83": [-2.32, -0.21, -3.38], "Ge82": [0.64, 2.65, -3.19], "Si124": [0.79, -1.17, 3.99], "O185": [0.34, -2.64, 3.49], "O203": [-0.51, -0.35, 4.47]}}], "higher_forms_with_the_passivant": {"charge 0": {"r²SCAN": [{"eV_higher": 0.83, "net_spin_moment_mu_B": 0, "new_bonds_angstrom": {"Si98–O183": 1.63, "Ge100–F213": 1.77, "Si117–Si128": 2.42}, "broken_bonds_angstrom": {"Si98–Si128": 3.1, "Si117–O183": 3.22}}, {"eV_higher": 1.9, "net_spin_moment_mu_B": 0, "new_bonds_angstrom": {"Ge89–O195": 1.83, "Si97–Si117": 2.34, "Ge100–F213": 1.77}, "broken_bonds_angstrom": {"Ge89–Si97": 3.07, "Si117–O195": 3.38}}]}}, "run_times": ["r²SCAN relaxation in our DFT code, 32 runs (211 to 213 atoms): 55 to 413 s each on 16 vCPUs (AMD EPYC, AMD EPYC 9R45, Intel Xeon, Intel Xeon 6975P-C).", "search of the defect's forms with the learned potential PET-MAD, 5 runs (211 to 213 atoms): 108 to 275 s each on 16 vCPUs (AMD EPYC, Intel Xeon).", "r²SCAN single point with a search for lower states in our DFT code, 8 runs (211 to 213 atoms): 116 to 614 s each on 16 vCPUs (AMD EPYC, Intel Xeon).", "r²SCAN rough single points on the proposed forms in our DFT code, 8 runs (211 to 213 atoms): 26 to 163 s each on 16 vCPUs (AMD EPYC, Intel Xeon, Intel Xeon 6975P-C).", "HSE06 relaxation in our DFT code, 4 runs (212 to 213 atoms): 328 to 610 s each on 16 vCPUs (AMD EPYC, Intel Xeon).", "HSE06 single point with a search for lower states in our DFT code, 4 runs (211 to 212 atoms): 37 to 40 s each on one H200.", "HSE06 relaxation in our DFT code, 3 runs (211 atoms): 20 s each on one H200.", "HISS single point with a search for lower states in our DFT code, 3 runs (211 atoms): 56 to 77 s each on one H200.", "HISS single point with a search for lower states in our DFT code (212 atoms): 64 s on one H100.", "TASK single point with a search for lower states in our DFT code, 4 runs (211 to 212 atoms): 139 to 318 s each on 16 vCPUs (AMD EPYC).", "relaxations with a learned potential, and not DFT, 8 runs (212 to 213 atoms): 5 to 11 s each on one shared H100.", "HSE06 single point with a search for lower states in our DFT code (212 atoms): 826 s on 32 vCPUs (AMD EPYC).", "HISS single point with a search for lower states in our DFT code (212 atoms): 1,251 s on 32 vCPUs (Intel Xeon).", "HSE06 relaxation in our DFT code, 2 runs (213 atoms): 580 to 602 s each on 32 vCPUs (AMD EPYC).", "HSE06 single point with a search for lower states in our DFT code, 3 runs (213 atoms): 38 to 43 s each on one H100."]}